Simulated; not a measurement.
{"formula": "La2SnO5", "space_group": "Pnma", "property": "lattice thermal conductivity", "of": {"temperature_K": 300}, "method": {"name": "the phonons' Boltzmann equation with three-phonon, four-phonon and isotope scattering, and wave-like tunnelling between branches, on forces from r²SCAN", "program": "The DFT code, phono3py 4.13 and FourPhonon 1.3, with our own scripts for the force constants", "known_error": "In our tests near 300 K, some in PBEsol, crystals that were too anharmonic for this method or had imaginary modes came out at 0.3 to 4 times the measured value."}, "notes": ["The crystal is taken as perfectly ordered, and any mixing of its elements on one kind of site, as in a solid solution, would usually lower the conductivity, and greatly if their masses differ widely.", "An element's sites are numbered in the order in which the structure lists them.", "Wavevectors q are in the reciprocal axes of the conventional cell.", "The values leave out spin–orbit coupling.", "The remaining notes are on the crystal's structure and ground state.", "The gap in r²SCAN is typically 20 to 30% too narrow, by our tests."], "caution": "Some of these results are doubtful; see the notes after them.", "values": {"conductivity_W_per_m_K": null}, "structure": {"cell": {"a": 7.729, "b": 3.896, "c": 16.436}, "sites": [["La", "4c", 0.1204, 0.25, 0.0824], ["La", "4c", 0.1321, 0.25, 0.7445], ["Sn", "4c", 0.1185, 0.25, 0.4286], ["O", "4c", 0.2828, 0.25, 0.3295], ["O", "4c", 0.3448, 0.25, 0.4959], ["O", "4c", 0.3914, 0.25, 0.6719], ["O", "4c", 0.4137, 0.25, 0.9662], ["O", "4c", 0.4122, 0.25, 0.15]], "relaxed_in": "r²SCAN", "starting_structure": "a calculated one from the Alexandria database"}, "ground_state": {"method": "r²SCAN", "program": "dft", "energy_above_hull_meV_per_atom": 54, "magnetic_order": "none"}, "notes_on_the_results": {"notes": ["The conductivity isn't settled, since at 300 K the calculated widths of its phonons are on average 8.5% of their frequencies, and we trust this perturbation theory only up to 8%. The fitted force constants give no imaginary phonon.", "The solution itself came to 1.69 W/(m K), as a mean over directions. That and the figures below may be far off, and count as no values. In our tests, crystals that were too anharmonic mostly came out at 0.4 to 0.9 times their measured conductivities, but CuI at 4 times. The force constants were fitted to the forces in 46 randomly displaced supercells, with Born charges found by perturbation theory with r²SCAN.", "By direction, the solution came to 1.49 W/(m K) along a, 1.99 along b and 1.59 along c.", "The heat capacity is 2.21 MJ/(m³ K). In displacements as large as classical thermal motion's, the cubic forces are 15% of the harmonic ones. The strongest bonds set that figure, which says little of a loosely held atom. Over all the modes, most of which carry little heat, the phonons' widths are on average 8.5% of their frequencies. Four-phonon collisions make 15% of the scattering of those that carry the heat.", "Half of the heat is carried by phonons below 38 cm⁻¹, and nine tenths below 302, in a spectrum that reaches 701. Half is carried by free paths of over 18 nm, in modes that hold 0.26% of the heat capacity. Half is carried by phonons that are faster than 2.7 km/s, and half by those that live longer than 9.3 ps. These medians follow whichever modes still carry the heat, so more scattering can raise them.", "By frequency, in steps of 50 cm⁻¹ from zero, the shares of the heat are 59, 12, 11, 6, 2, 1, 2, 2, 1 and 1%, with 5% above 500. By branch, counted from the lowest at each wavevector, the first 6 carry 24, 25, 9, 2, 2 and 1%, and the other 90 together 38%.", "These are the 8 modes with the largest shares of the heat on this mesh of 165 wavevectors, each with its number of equivalent wavevectors, its frequency, speed and lifetime, and their joint share: branch 1 at q = (1/5, 0, 0), ×2, 25 cm⁻¹, 2.7 km/s, 66 ps, 9.3%; branch 2 at q = (0, 0, 1/3), ×2, 23 cm⁻¹, 3.3 km/s, 43 ps, 6.9%; branch 2 at q = (1/5, 0, 1/3), ×4, 33 cm⁻¹, 2.8 km/s, 28 ps, 6.6%; branch 1 at q = (0, 1/11, 0), ×2, 22 cm⁻¹, 2.7 km/s, 47 ps, 5.8%; branch 2 at q = (0, 1/11, 0), ×2, 27 cm⁻¹, 3.5 km/s, 27 ps, 5.3%; branch 3 at q = (0, 0, 1/3), ×2, 38 cm⁻¹, 4.3 km/s, 16 ps, 4.3%; branch 1 at q = (0, 1/11, 1/3), ×4, 29 cm⁻¹, 2.5 km/s, 16 ps, 2.8%; branch 1 at q = (0, 0, 1/3), ×2, 20 cm⁻¹, 2.9 km/s, 20 ps, 2.5%. The modes nearest Γ also stand for the longer waves that the mesh misses, so their shares, and those of the lowest frequencies, depend on the mesh.", "It would be 16% higher without four-phonon scattering, the same with one isotope of each element, and the same by relaxation times. Tunnelling between modes gives 32% of it, or 0.55 W/(m K), which is left out of the shares of the heat above. Our own correction for the longest sound waves, which phono3py's mesh samples poorly, gives 14% of the conductivity. In grains of 100 nm, whose walls scatter every phonon, it is 1.35 W/(m K), or 80% as much. Of the heat in those grains, tunnelling aside, half is carried below 72 cm⁻¹ and nine tenths below 371, and the lowest three branches carry 41%. With the bulk crystal's tunnelling, the conductivity within such a grain is 1.16 W/(m K) along a, 1.68 along b and 1.21 along c. Tunnelling isn't calculated again for the mean values without four-phonon scattering, with one isotope of each element and in grains, but is held at 0.55 W/(m K).", "By the fitted force constants, the lowest optical mode at Γ is 53 cm⁻¹, moving the atoms mostly along a, with 77% of its kinetic energy on La (70% on La2), 13% on Sn and 10% on O; and the lowest mode of the waves that double the cell, at q = (0, 1/2, 1/2), is 19 cm⁻¹, with 86% of its kinetic energy on La (69% on La2 and 17% on La1) and 13% on O. Under 40 cm⁻¹ the fit can be off by tens of cm⁻¹, and can hide a weak instability.", "At 300 K its phonons are strongly damped. Heat then also shifts their frequencies, which is left out, and can change the value by a third or more.", "A separate calculation of its harmonic spectrum, by frozen waves, found no imaginary mode at its own wavevectors."]}, "run_times": {"this_property": ["Drawing of randomly displaced supercells: 2 s on 4 vCPUs (Intel Xeon).", "r²SCAN single point, 50 runs: from 17 s (128 atoms, 2 k-points) to 51 s (160 atoms, 4 k-points) on 16 vCPUs (AMD EPYC), summing to 23 min.", "r²SCAN DFPT permittivity and Born charges with their ground state (32 atoms, 20 k-points, further k-points of its own for the field's response): 61 s on 16 vCPUs (AMD EPYC).", "phono3py and FourPhonon, phonon Boltzmann transport with three-phonon scattering and randomly sampled four-phonon processes, after a fit of force constants to given forces (32 atoms, 165 three-phonon q-points): 7.0 min on 16 vCPUs (Intel Xeon).", "Together these used 8.2 vCPU-hours."]}}